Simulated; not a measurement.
{"formula": "CaYPt4Sn2", "space_group": "P-6m2", "property": "relaxed structure and formation energy", "method": {"name": "r²SCAN", "program": "our DFT code", "known_error": "On alloys and other crystals with few anions or none in our tests, it missed measured formation enthalpies by 0.05 eV per atom and volumes by 1.5% on average. Its competing phases and elements may have used any of our builds. Put on one zero, their energies agreed within 0.13 meV per atom in nine of ten, but about one magnetic run in fifty ended in another state."}, "notes": ["A learned potential took the relaxation's first steps, and DFT finished it. No distortion of lower symmetry was looked for, except any that an order of spins or orbitals brings, so the crystal may be unstable against one.", "The values with spin–orbit coupling rest on a further run, with no atom moved. All the others leave it out. In our tests on six compounds, our DFT code and VASP differed by 0.01 eV per atom on average in the coupling's effect on the formation energy.", "The hull is built from a list of measured and predicted phases of these elements, in the same method. Most of those were relaxed by a learned potential and then loosely by DFT, which in a few left the potential's cell as it was.", "In our tests the cohesive energies of 22 transition metals missed by 0.4 eV per atom on average, and a compound carries its elements' errors in proportion.", "The states at the Fermi level are averaged over about 0.1 eV.", "A label such as Pt1 counts that element's sites, in the structure's order.", "Our list of phases has no other structure of this formula, so none was compared.", "r²SCAN puts grey tin, the reference for Sn, about 0.1 eV per atom too far below white tin, the metal (against the real difference in Mehl et al., arXiv:2010.07168). So a metal's formation energy can be about 0.1 eV too high for each Sn atom, as our fit to measured intermetallics also finds, with a wide scatter. That changes its energy above the hull only where elemental Sn is a competing phase."], "structure": {"cell": {"a": 4.532, "c": 9.13}, "sites": [["Ca", "1a", 0, 0, 0], ["Y", "1d", "1/3", "2/3", 0.5], ["Pt", "2g", 0, 0, 0.342], ["Pt", "2h", "1/3", "2/3", 0.1698], ["Sn", "2i", "2/3", "1/3", 0.2442]], "relaxed_in": "r²SCAN", "before_relaxation": {"source": "a calculated one from the Open Quantum Materials Database", "space_group": "P-6m2", "cell": {"a": 4.57, "c": 9.14}, "sites": [["Ca", "1a", 0, 0, 0], ["Y", "1d", "1/3", "2/3", 0.5], ["Pt", "2g", 0, 0, 0.3428], ["Pt", "2h", "1/3", "2/3", 0.1698], ["Sn", "2i", "2/3", "1/3", 0.2458]]}}, "values": {"formation_energy_eV_per_atom": -0.952, "energy_above_hull_meV_per_atom": 45, "cohesive_energy_eV_per_atom": 5.38, "band_gap_eV": 0.0, "states_at_fermi_level_per_eV_per_atom": 0.49, "unenhanced_sommerfeld_coefficient_mJ_per_K2_per_mol_of_atoms": 1.16, "density_g_per_cm3": 11.73, "volume_Å3_per_atom": 20.3, "magnetic_order": "none", "formation_energy_with_spin_orbit_eV_per_atom": -0.914, "band_gap_with_spin_orbit_eV": 0.0, "states_at_fermi_level_with_spin_orbit_per_eV_per_atom": 0.51, "dimensions_of_bonding": 3, "is_polar": false, "nearest_neighbours_Å": {"Pt–Sn": 2.7, "Y–Pt": 2.99, "Ca–Pt": 3.04}, "neighbours": {"Ca": "8 Pt (6 at 3.04 and 2 at 3.12 Å) and 6 Sn at 3.44 Å", "Y": "8 Pt (6 at 2.99 and 2 at 3.01 Å) and 6 Sn at 3.51 Å", "Pt1": "3 Sn at 2.76 Å, 4 Pt (1 at 2.89 and 3 at 3.05 Å), 3 Y at 2.99 Å and 1 Ca at 3.12 Å", "Pt2": "3 Sn at 2.70 Å, 1 Y at 3.01 Å, 3 Ca at 3.04 Å and 4 Pt (3 at 3.05 and 1 at 3.10 Å)", "Sn": "6 Pt (3 at 2.70 and 3 at 2.76 Å), 3 Ca at 3.44 Å and 3 Y at 3.51 Å"}, "lowest_mixture_of_other_formulas": [{"formula": "YPt2Sn", "space_group": "P6_3/mmc", "share_of_atoms": 0.5, "formation_energy_eV_per_atom": -1.083, "structure_is_from": "the Materials Project"}, {"formula": "CaPt2", "space_group": "Fd-3m", "share_of_atoms": 0.188, "formation_energy_eV_per_atom": -1.024, "structure_is_from": "the Materials Project"}, {"formula": "CaPtSn", "space_group": "Pnma", "share_of_atoms": 0.188, "formation_energy_eV_per_atom": -1.0, "structure_is_from": "the Materials Project"}, {"formula": "PtSn", "space_group": "P6_3/mmc", "share_of_atoms": 0.125, "formation_energy_eV_per_atom": -0.607, "structure_is_from": "the Materials Project"}], "energy_above_that_mixture_meV_per_atom": 45}, "notes_on_the_results": {"notes": ["The formation energy is relative to fcc Ca, hcp Y (ferromagnetic in r²SCAN, unlike the real metal; the moments lower that metal by about 40 meV per Y atom), fcc Pt and grey Sn.", "No lower state came from starting with parallel spins."]}, "run_times": {"relaxation_and_ground_state": ["The learned potential PET-MAD, first guess at the structure, which DFT may not use (8 atoms): 13 s on 4 vCPUs (AMD EPYC).", "Our DFT code, r²SCAN single point, 5 runs (8 atoms): from 6 s (75 k-points, spin-polarised) to 25 s (726 k-points) on 4 vCPUs, summing to 79 s.", "Our DFT code, r²SCAN relaxation (8 atoms, 256 k-points, 5 steps): 29 s on 4 vCPUs (Intel Xeon).", "Our DFT code, r²SCAN single point with band energies (8 atoms, 405 k-points, bands at 147 k-points): 13 s on 16 vCPUs (AMD EPYC).", "Our DFT code, r²SCAN single point with density of states (8 atoms, 196 k-points, 1,568-point k-mesh for the density of states): 30 s on 4 vCPUs (Intel Xeon).", "Our DFT code, r²SCAN+SOC single point with density of states (8 atoms, 196 k-points, 1,568-point k-mesh for the density of states): 16 s on 16 vCPUs (AMD EPYC).", "Together these used 18 vCPU-minutes."]}}